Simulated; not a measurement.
{"formula": "Sm3Si6N11", "space_group": "P4bm", "property": "band gap", "method": {"name": "HSE06, without phonons or spin–orbit coupling", "program": "our DFT code"}, "notes": ["Real 4f levels can lie within the gap, and absorb light below it.", "The remaining notes are on the crystal's structure and ground state.", "Sm is calculated as trivalent, with its 4f electrons held in the core, so their moment and levels are left out. Its PAW file is pslibrary's, regenerated with an added f projector that was set by agreement with VASP.", "Sm's empty 4f level may really lie below the conduction band, and narrow the gap."], "structure": {"cell": {"a": 10.004, "c": 4.854}, "sites": [["Sm", "2a", 0, 0, 0], ["Sm", "4c", 0.1821, 0.6821, 0.0159], ["Si", "4c", 0.3819, 0.8819, 0.0605], ["Si", "8d", 0.0793, 0.2088, 0.5494], ["N", "2b", 0.5, 0, 0.0907], ["N", "4c", 0.3472, 0.8472, 0.7134], ["N", "8d", 0.0773, 0.2271, 0.1958], ["N", "8d", 0.0796, 0.8199, 0.6651]], "relaxed_in": "r²SCAN", "starting_structure": "a calculated one from the Materials Project"}, "values": {"band_gap_eV": 4.19, "gap_type": "indirect, but nearly direct", "valence_top_at": "Z", "conduction_bottom_at": "Γ", "least_direct_gap_eV": 4.21, "least_direct_gap_at": "Z"}, "ground_state": {"method": "r²SCAN", "program": "our DFT code", "energy_above_hull_meV_per_atom": 0, "band_gap_eV": 3.44, "magnetic_order_without_4f_moments": "none"}, "notes_on_the_results": {"on_the_method": {"known_error": "In our tests on crystals other than halides to which it gave 4 to 6 eV, HSE06 missed 14 measured band gaps by 0.4 eV on average, nearly always too narrow, and 28 edges of absorption by as much, either way."}}, "run_times": {"this_property": ["Our DFT code, HSE06 single point with band energies (40 atoms, 12 k-points, bands at 3 k-points): 4.0 min on 16 vCPUs (AMD EPYC)."]}}